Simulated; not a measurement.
{"fragment": "SiCl4", "formula": "SiCl4", "covered_by": "Si*, 18 in the cell, or 16.1 a nm²", "face": "CoSi₂(111)", "about": "Part of a network of reactions for the thermal atomic layer deposition of CoSi2 on itself. The slab was cut from the crystal at rev-vdW-DF2's lattice (a = 5.349 Å), and is 10.7 Å thick, with its lowest 50% of atoms held and Si outermost. In rev-vdW-DF2 it had the lowest surface energy of 18 endings of 9 low-index faces that aren't polar, each in its smallest cell, at chemical potentials midway between those of the film's equilibria with its two neighbouring solids. In rev-vdW-DF2's tests of this slab with Cl, CO and an adatom, a finer k-mesh than the energies' moved an energy of adsorption by up to 0.02 eV (1.6%), a wider cell (where the site was the same) by 0.01 eV (1.2%), and more held layers by 0.09 eV (7.5%), where the percentages are of those energies' mean size.", "method": "Plane-wave PAW DFT in our DFT code. rev-vdW-DF2 made the structures and vibrations, from starts that learned potentials proposed, and r²SCAN+rVV10, optB88-vdW and RPBE are single points on those structures. optB88-vdW is close kin to rev-vdW-DF2, so their agreement shows little. RPBE has no dispersion, so it binds large fragments too weakly, to the slab and to each other. A star marks what is adsorbed. Energies are electronic, with no zero-point energy unless they say so. PET-MAD ran with D3 dispersion. The slab is Co36Si72, with its lowest 54 atoms held, in a cell of 1.12 nm² by 32.5 Å, with a dipole correction. Its k-mesh is 2×2 shifted for structures and 3×3 shifted for energies, which are extrapolated from a Gaussian smearing of 0.2 eV. Each energy had a search for lower electronic states. rev-vdW-DF2's also tested for a magnet, and the other methods have spin only where it found one. In a bond or a structure the slab's atoms are marked (s) and the layer's (l), and z is from the slab's highest atom under the layer alone. Atoms count as bonded within 1.22 times the sum of their covalent radii plus 0.1 Å, and hollows of different stacking aren't told apart. Wavenumbers are with the slab held still, so by the reduced mass the stretch of a bond to one of its atoms is too low, by up to about half where that atom is much the lighter. The layer is held still too, so the stretch of a heavy atom's bond to one of its light atoms can be several times too low. The layer serves as the surface. Its atoms stay near their places in the lowest arrangement found in which all touch the slab, and none of the slab's moves by over about 1.8 Å. Each energy is taken against that layer alone. Whatever the equation names is added to the whole layer. Whether such a layer would form, or last at a process's temperature, isn't tested here.", "the_layer_alone_in_rev-vdW-DF2": {"copies_by_their_bonds": {"Si to 1 Si": 9, "Si to 1 Co and 3 Si": 9}, "contacts_of_bonding_length_between_copies": {"Si–Si": 27}}, "known_errors": ["Against 9 binding energies of H, O and small molecules on Ru, Rh and Ir, derived from measurements, the mean absolute error was 0.33 eV (29% of the mean size) in rev-vdW-DF2, 0.49 (43%) in r²SCAN+rVV10, 0.33 (29%) in optB88-vdW and 0.29 (25%) in RPBE. In rev-vdW-DF2, all of them were too strong. RPBE's error is mostly that of NH₃ and two alkanes, which it binds too weakly or not at all. In rev-vdW-DF2, 7 differences between them of over 0.2 eV (0.61 on average) were 25% off, and 100% had the right sign. So rev-vdW-DF2 missed our pass mark (0.2 eV and 25%, with differences under 50% off and 85% right in sign). Trends between faces are barely tested. No measured case had a halogen, a precursor or a large ligand, or was on Mo or a compound.", "That check is of clean faces. Among spectators only two values were checked, water's binding among O on Ru and CO's barrier to burning among O on Rh (with 0.44 of a layer, against the measured 0.5), and the mean absolute error was 0.18 eV (20% of the mean size) in rev-vdW-DF2, 0.33 (37%) in r²SCAN+rVV10, 0.18 (21%) in optB88-vdW and 0.27 (30%) in RPBE. These are too few for a pass.", "A lower arrangement may exist. A fragment that is no step's reactant has seldom had such a start.", "Of 161 random states and tops on covered faces, a search twice as long from another seed found one lower by over 0.1 eV for 29 (18%), by 1.12 eV at most, and only a higher one for 25. It found one for 1 of the 2 that had none.", "In 14 random cases with no spin in the narrower cells, VASP's r²SCAN+rVV10 gave the saddles' heights over their two ends within 0.008 eV of this program's on average (1.0% of their mean size), and 0.04 eV at worst."], "search": "The learned potential PET-MAD relaxed 112 starts, and then 96 changes to the lowest. The starts brought the free molecule down onto the layer, so a lower form may lie behind a barrier. Another learned potential relaxed the lowest again, with more starts. DFT relaxed 5 of the proposed structures.", "reaction": "SiCl4(g) → SiCl4*", "its_energy_eV": {"covered": {"rev-vdW-DF2": -0.37, "r²SCAN+rVV10": -0.38, "optB88-vdW": -0.48, "RPBE": 0.22, "range": "0.70 eV, 193% of their mean size (0.11 eV without RPBE)", "signs": "differ, but only by RPBE's"}, "clean": {"rev-vdW-DF2": -0.4, "r²SCAN+rVV10": -0.42, "optB88-vdW": -0.51, "RPBE": 0.22}}, "rise_from_the_clean_face_eV": {"rev-vdW-DF2": 0.03, "r²SCAN+rVV10": 0.03, "optB88-vdW": 0.03, "RPBE": 0.0, "range": "0.03 eV, of values near zero (0.00 eV without RPBE)", "signs": "too near zero to tell"}, "in_rev-vdW-DF2": {"bonded": "no bond to the slab", "bonded_on_the_clean_face": "no bond to the slab", "bonds_to_the_slab_Å": "none, and the nearest contact is 3.81 Å", "own_bonds_Å": {"Cl1–Si2": 2.04, "Si2–Cl3": 2.04, "Si2–Cl4": 2.04, "Si2–Cl5": 2.04}, "bader_charge_e": -0.05, "bader_charges_e": {"Cl1": -0.73, "Si2": 2.86, "Cl3": -0.71, "Cl4": -0.73, "Cl5": -0.73}, "work_function_eV": {"the_layer_alone": 5.13, "with_it": 5.02}, "wavenumbers_cm-1": "10 12 13 34 34 35 139 139 202 206 206 393 577 577 592", "structure_Å": "Cl1 0.00 0.00 5.89; Si2 -1.65 -0.99 6.56; Cl3 -1.66 -0.99 8.59; Cl4 -3.33 -0.06 5.87; Cl5 -1.61 -2.92 5.89"}, "run_times": ["a search for a fragment's layers with the learned potential PET-MAD (134 atoms): 4,875 s on 16 vCPUs (AMD EPYC).", "anneals by molecular dynamics, and relaxations with a learned potential, and not DFT (126 atoms): 145 s on one shared H100.", "relaxations with a learned potential, and not DFT, 2 runs (126 to 131 atoms): 2 to 7 s each on one shared H100.", "rev-vdW-DF2 relaxation of a slab in our DFT code, 7 runs (126 to 131 atoms): 55 to 1,244 s each on 16 vCPUs (AMD EPYC, Intel Xeon).", "rev-vdW-DF2 single point on a slab in our DFT code, with a search for lower electronic states, 4 runs (126 to 131 atoms): 41 to 482 s each on 16 vCPUs (AMD EPYC).", "a search for a fragment's poses with the learned potential PET-MAD (131 atoms): 778 s on 16 vCPUs (AMD EPYC).", "r²SCAN+rVV10 single point on a slab in our DFT code, with a search for lower electronic states, 2 runs (126 to 131 atoms): 258 to 310 s each on 16 vCPUs (AMD EPYC).", "optB88-vdW single point on a slab in our DFT code, with a search for lower electronic states, 2 runs (126 to 131 atoms): 83 to 93 s each on 16 vCPUs (AMD EPYC).", "RPBE single point on a slab in our DFT code, with a search for lower electronic states, 2 runs (126 to 131 atoms): 68 to 170 s each on 16 vCPUs (AMD EPYC, Intel Xeon).", "rev-vdW-DF2 force constants of an adsorbate by finite differences in our DFT code (131 atoms): 656 s on 16 vCPUs (AMD EPYC)."]}